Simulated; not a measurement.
{"series": "Loss of an alkene from NEtMe in M(NEtMe)3, in the gas", "what_changes": "the central atom, M", "about": "These values are gathered from the members' own records, and the series may have further members that aren't given here. A pair of members is compared in the methods that have both. The methods disagree on it if two put it in opposite orders, each by more than any stated margin, and it's otherwise too close to tell if one is within that margin. Signs are counted likewise. A percentage is null where the mean size is within the margin. Agreement between methods doesn't show that they're right.", "quantities": [{"quantity": "the reaction's enthalpy at 298 K, in kJ/mol", "methods_and_checks": ["Single points, in Gaussian bases, on PBE0-D3(BJ) structures, with shared vibrational and spin–orbit terms. CCSD(T) is in a triple-zeta basis, with MP2's correction to quadruple zeta. A member may never have been made. The check that follows covers only the members that are marked as within it. On 16 measured enthalpies of reductive elimination (of H2, CH4, SiH4 or a halogen, mostly from groups 13 and 14), ωB97M-V is off by a mean of 11 kJ/mol (3.7%), and passes the marks that were set beforehand."], "members": [{"member": "Sc(NEtMe)3", "ωB97M-V": 81.1, "PBE0-D3(BJ)": 95.5, "r²SCAN-D4": 85.6, "ωB97M(2)": 85.2, "CCSD(T)": 82.8}, {"member": "Y(NEtMe)3", "ωB97M-V": 82.5, "PBE0-D3(BJ)": 97.2, "r²SCAN-D4": 91.1, "ωB97M(2)": 84.9, "CCSD(T)": 79.8}, {"member": "La(NEtMe)3", "ωB97M-V": 83.4, "PBE0-D3(BJ)": 96.6, "r²SCAN-D4": 91.2, "ωB97M(2)": 85.0, "CCSD(T)": 79.5}, {"member": "Lu(NEtMe)3", "ωB97M-V": 83.7, "PBE0-D3(BJ)": 99.8, "r²SCAN-D4": 93.4, "ωB97M(2)": 88.0, "CCSD(T)": 81.6}, {"member": "B(NEtMe)3", "ωB97M-V": 76.2, "PBE0-D3(BJ)": 88.4, "r²SCAN-D4": 80.4, "ωB97M(2)": 78.6, "CCSD(T)": 73.5}, {"member": "Al(NEtMe)3", "ωB97M-V": 76.3, "PBE0-D3(BJ)": 89.9, "r²SCAN-D4": 81.2, "ωB97M(2)": 78.3, "CCSD(T)": 72.8}, {"member": "Ga(NEtMe)3", "ωB97M-V": 77.5, "PBE0-D3(BJ)": 90.5, "r²SCAN-D4": 83.0, "ωB97M(2)": 79.5, "CCSD(T)": 74.0}, {"member": "In(NEtMe)3", "ωB97M-V": 79.1, "PBE0-D3(BJ)": 93.0, "r²SCAN-D4": 85.0, "ωB97M(2)": 81.5, "CCSD(T)": 76.5}, {"member": "P(NEtMe)3", "ωB97M-V": 77.0, "PBE0-D3(BJ)": 89.1, "r²SCAN-D4": 80.2, "ωB97M(2)": 79.0, "CCSD(T)": 73.6}, {"member": "Sb(NEtMe)3", "ωB97M-V": 79.7, "PBE0-D3(BJ)": 93.5, "r²SCAN-D4": 83.8, "ωB97M(2)": 82.2, "CCSD(T)": 76.8}, {"member": "Bi(NEtMe)3", "ωB97M-V": 82.6, "PBE0-D3(BJ)": 95.8, "r²SCAN-D4": 86.4, "ωB97M(2)": 85.5, "CCSD(T)": 80.2}], "agreement": {"margin": 4.0, "all methods": {"on_each_member's_sign": {"agree": 11, "disagree": 0}, "on_each_pair's_order": {"agree": 19, "disagree": 0, "too_close_to_tell": 36}}, "PBE0-D3(BJ) against ωB97M-V": {"on_each_member's_sign": {"agree": 11, "disagree": 0}, "on_each_pair's_order": {"agree": 20, "disagree": 0, "too_close_to_tell": 35}, "mean_difference": 13.7, "mean_absolute_difference_as_percent_of_the_mean_size": 17.1, "mean_absolute_difference_in_changes_between_members_as_percent_of_their_mean_size": null}, "r²SCAN-D4 against ωB97M-V": {"on_each_member's_sign": {"agree": 11, "disagree": 0}, "on_each_pair's_order": {"agree": 20, "disagree": 0, "too_close_to_tell": 35}, "mean_difference": 5.65, "mean_absolute_difference_as_percent_of_the_mean_size": 7.1, "mean_absolute_difference_in_changes_between_members_as_percent_of_their_mean_size": null}, "ωB97M(2) against ωB97M-V": {"on_each_member's_sign": {"agree": 11, "disagree": 0}, "on_each_pair's_order": {"agree": 20, "disagree": 0, "too_close_to_tell": 35}, "mean_difference": 2.6, "mean_absolute_difference_as_percent_of_the_mean_size": 3.3, "mean_absolute_difference_in_changes_between_members_as_percent_of_their_mean_size": null}, "CCSD(T) against ωB97M-V": {"on_each_member's_sign": {"agree": 11, "disagree": 0}, "on_each_pair's_order": {"agree": 20, "disagree": 0, "too_close_to_tell": 35}, "mean_difference": -2.55, "mean_absolute_difference_as_percent_of_the_mean_size": 3.6, "mean_absolute_difference_in_changes_between_members_as_percent_of_their_mean_size": null}}}, {"quantity": "the saddle point's enthalpy over the separate reactants at 298 K, in kJ/mol", "methods_and_checks": ["Single points, in Gaussian bases, on PBE0-D3(BJ) structures, with shared vibrational and spin–orbit terms. CCSD(T) is in a triple-zeta basis, with MP2's correction to quadruple zeta. A member may never have been made. The check that follows covers only the members that are marked as within it. A check on 9 measured activation energies (of β-hydride elimination from alkyls of B, Al and Ga, and of the decay of SiH4, Si2H6 and GeH4) missed its marks, as only 5 gave a saddle in PBE0. With ωB97M-V added for such saddles, 9 of the same cases give one, and ωB97M-V is off by a mean of 10 kJ/mol (6.3%), and most on Si2H6, whose saddle lies under its products. Its changes between like molecules are 83% off, and too few are clear for a verdict."], "members": [{"member": "B(NEtMe)3", "ωB97M-V": 290.0, "PBE0-D3(BJ)": 286.9, "r²SCAN-D4": 282.1, "ωB97M(2)": 291.0, "CCSD(T)": 289.2}, {"member": "Al(NEtMe)3", "ωB97M-V": 282.9, "PBE0-D3(BJ)": 276.3, "r²SCAN-D4": 271.8, "ωB97M(2)": 283.8, "CCSD(T)": 282.8}, {"member": "Ga(NEtMe)3", "ωB97M-V": 269.6, "PBE0-D3(BJ)": 260.7, "r²SCAN-D4": 254.0, "ωB97M(2)": 268.9, "CCSD(T)": 266.6}, {"member": "In(NEtMe)3", "ωB97M-V": 260.4, "PBE0-D3(BJ)": 245.7, "r²SCAN-D4": 235.2, "ωB97M(2)": 258.2, "CCSD(T)": 253.7}, {"member": "P(NEtMe)3", "ωB97M-V": 271.2, "PBE0-D3(BJ)": 267.8, "r²SCAN-D4": 261.7, "ωB97M(2)": 272.7, "CCSD(T)": 271.0}, {"member": "Sb(NEtMe)3", "ωB97M-V": 261.7, "PBE0-D3(BJ)": 251.2, "r²SCAN-D4": 243.0, "ωB97M(2)": 261.3, "CCSD(T)": 257.4}, {"member": "Bi(NEtMe)3", "ωB97M-V": 256.0, "PBE0-D3(BJ)": 242.3, "r²SCAN-D4": 232.0, "ωB97M(2)": 254.8, "CCSD(T)": 250.0}], "agreement": {"margin": 4.0, "all methods": {"on_each_member's_sign": {"agree": 7, "disagree": 0}, "on_each_pair's_order": {"agree": 18, "disagree": 0, "too_close_to_tell": 3}}, "PBE0-D3(BJ) against ωB97M-V": {"on_each_member's_sign": {"agree": 7, "disagree": 0}, "on_each_pair's_order": {"agree": 18, "disagree": 0, "too_close_to_tell": 3}, "mean_difference": -8.7, "mean_absolute_difference_as_percent_of_the_mean_size": 3.2, "mean_absolute_difference_in_changes_between_members_as_percent_of_their_mean_size": 37.9}, "r²SCAN-D4 against ωB97M-V": {"on_each_member's_sign": {"agree": 7, "disagree": 0}, "on_each_pair's_order": {"agree": 18, "disagree": 0, "too_close_to_tell": 3}, "mean_difference": -16.0, "mean_absolute_difference_as_percent_of_the_mean_size": 5.9, "mean_absolute_difference_in_changes_between_members_as_percent_of_their_mean_size": 56.5}, "ωB97M(2) against ωB97M-V": {"on_each_member's_sign": {"agree": 7, "disagree": 0}, "on_each_pair's_order": {"agree": 18, "disagree": 0, "too_close_to_tell": 3}, "mean_difference": -0.157, "mean_absolute_difference_as_percent_of_the_mean_size": 0.4, "mean_absolute_difference_in_changes_between_members_as_percent_of_their_mean_size": 10.9}, "CCSD(T) against ωB97M-V": {"on_each_member's_sign": {"agree": 7, "disagree": 0}, "on_each_pair's_order": {"agree": 18, "disagree": 0, "too_close_to_tell": 3}, "mean_difference": -3.01, "mean_absolute_difference_as_percent_of_the_mean_size": 1.1, "mean_absolute_difference_in_changes_between_members_as_percent_of_their_mean_size": 22.3}}}]}